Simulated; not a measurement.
{"formula": "Ce7Ni3", "space_group": "P6_3mc", "property": "relaxed structure and formation energy", "method": {"name": "r²SCAN", "program": "dft", "known_error": "On alloys and other crystals with few anions or none in our tests, it missed measured formation enthalpies by 0.05 eV per atom and volumes by 1.5% on average. Its competing phases and elements may have used any of our builds. Put on one zero, their energies agreed within 0.13 meV per atom in nine of ten, but about one magnetic run in fifty ended in another state."}, "notes": ["A learned potential took the relaxation's first steps, and DFT finished it. No distortion of lower symmetry was looked for, except any that an order of spins or orbitals brings, so the crystal may be unstable against one.", "The hull is built from a list of measured and predicted phases of these elements, in the same method. Most of those were relaxed by a learned potential and then loosely by DFT, which in a few left the potential's cell as it was.", "In our tests the cohesive energies of 22 transition metals missed by 0.4 eV per atom on average, and a compound carries its elements' errors in proportion.", "The states at the Fermi level are averaged over about 0.1 eV.", "A label such as Ce1 counts that element's sites, in the structure's order.", "The formation energy is relative to fcc Ce and ferromagnetic fcc Ni.", "Our list of phases has no other structure of this formula, so none was compared.", "r²SCAN leaves the 4f electron of trivalent Ce at the Fermi level, which can make an insulator a metal. A partly filled 4f shell has several states in r²SCAN, and a calculation can end in one that is up to 0.1 eV per atom above the lowest.", "r²SCAN can give a metal moments that are too large, or that the real one lacks, and can choose the wrong order.", "The moment on Ce is the spin alone, without the orbital moment, which opposes the spin and is usually larger."], "caution": "Some of these results are doubtful; see the notes after them.", "structure": {"cell": {"a": 9.641, "c": 6.128}, "sites": [["Ce", "2b", "1/3", "2/3", 0], ["Ce", "6c", 0.1269, 0.8731, 0.2053], ["Ce", "6c", 0.4585, 0.5415, 0.4918], ["Ni", "6c", 0.1865, 0.8135, 0.7433]], "relaxed_in": "r²SCAN", "before_relaxation": {"source": "a calculated one from the Materials Project", "space_group": "P6_3mc", "cell": {"a": 9.469, "c": 5.988}, "sites": [["Ce", "2b", "1/3", "2/3", 0], ["Ce", "6c", 0.1292, 0.8708, 0.1726], ["Ce", "6c", 0.459, 0.541, 0.4446], ["Ni", "6c", 0.1876, 0.8124, 0.7175]]}}, "values": {"formation_energy_eV_per_atom": -0.136, "energy_above_hull_meV_per_atom": 96, "cohesive_energy_eV_per_atom": 4.31, "band_gap_eV": 0.0, "states_at_fermi_level_per_eV_per_atom": 1.92, "unenhanced_sommerfeld_coefficient_mJ_per_K2_per_mol_of_atoms": 4.52, "density_g_per_cm3": 7.79, "volume_Å3_per_atom": 24.66, "magnetic_order": "antiferromagnetic", "kind_of_order_is_decided_in_this_method": false, "net_moment_μB_per_formula_unit": 0.0, "dimensions_of_bonding": 3, "is_polar": true, "nearest_neighbours_Å": {"Ce–Ni": 2.76}, "neighbours": {"Ce1": "3 Ni at 2.91 Å and 12 Ce (3 at 3.48, 6 at 3.67 and 3 at 3.75 Å)", "Ce2": "4 Ni (2 at 2.77, 1 at 3.00 and 1 at 3.44 Å) and 11 Ce at 3.48 to 3.73 Å", "Ce3": "4 Ni (2 at 2.76 and 2 at 3.45 Å, the nearest two 100° apart) and 11 Ce at 3.36 to 3.75 Å", "Ni": "9 Ce (6 at 2.76 to 3.00 and 3 at 3.44 to 3.45 Å)"}, "lowest_mixture_of_other_formulas": [{"formula": "CeNi", "space_group": "Fd-3m", "share_of_atoms": 0.6, "formation_energy_eV_per_atom": -0.386, "structure_is_from": "Alexandria"}, {"formula": "Ce", "share_of_atoms": 0.4}], "energy_above_that_mixture_meV_per_atom": 96}, "measured": ["Measured at an unlisted temperature: a = 9.920 Å and c = 6.330 Å (Roof et al., Acta Crystallographica 14, 1084, 1961; COD 2310310). The relaxed volume is 8.6% smaller. In the measured cell, the relaxed fractional coordinates put every atom within 0.09 Å of its measured place.", "The measured magnetic order of its Ce atoms is antiferromagnetic, down to 0.35 K, by AC magnetic susceptibility, on a polycrystal (Umeo, thesis, 1996).", "The measured Néel temperature of its Ce atoms is 1.9 K, by AC magnetic susceptibility, on a polycrystal (Umeo, thesis, 1996).", "The measured bulk modulus is 24.6 GPa, at room temperature, by x-ray diffraction under pressure, on a powder (Umeo, thesis, 1996).", "A real order can be non-collinear, or repeat over a longer distance than any of the few arrangements that are calculated.", "Measured: Sommerfeld coefficient 917 mJ/(K²·mol of atoms) (Th7Fe3 type, low-temperature value, specific heat).", "Measured: band gap 0 eV (Th7Fe3 type, a metal, no gap)."], "notes_on_the_results": {"notes": ["The magnetic order is undecided, since the lowest states are too close to rank with confidence."]}, "run_times": {"relaxation_and_ground_state": ["r²SCAN single point, with its SCF unconverged (20 atoms, 36 k-points, spin-polarised): 11 min on 4 vCPUs (AMD EPYC).", "r²SCAN single point, with its SCF unconverged, 2 runs (20 atoms, 112 k-points, spin-polarised, light settings): 16 to 22 min each on 16 vCPUs (Intel Xeon).", "r²SCAN single point, 31 runs (20 atoms, spin-polarised): from 4.3 min to 79 min (both of those: 112 k-points, light settings) on 16 vCPUs, summing to 13 h.", "r²SCAN single point, 2 runs (20 atoms, 112 k-points, spin-polarised, light settings): 30 to 57 min each on 32 vCPUs (Intel Xeon).", "r²SCAN relaxation, 3 runs (20 atoms, spin-polarised): from 2.5 min to 4.1 min (both of those: 96 k-points, 5 steps) on 16 vCPUs, summing to 10 min.", "r²SCAN single point (20 atoms, 112 k-points, light settings): 58 s on 4 vCPUs (Intel Xeon).", "r²SCAN single point, 45 runs (spin-polarised): from 32 s to 11 min (both of those: 20 atoms, 112 k-points, light settings) on 16 vCPUs, summing to 3.0 h.", "r²SCAN single point with band energies (20 atoms, 200 k-points, bands at 99 k-points, spin-polarised): 2.1 min on 16 vCPUs (AMD EPYC).", "Together these used 311 vCPU-hours."]}}